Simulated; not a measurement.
{"series": "Ni(acac)2* (acac is acetylacetonate, C5H7O2), on the clean faces of conductors", "what_changes": "the face", "about": "These values are gathered from the members' own records, and the series may have further members that aren't given here. A pair of members is compared in the methods that have both. The methods disagree on it if two put it in opposite orders, each by more than any stated margin, and it's otherwise too close to tell if one is within that margin. Signs are counted likewise. A percentage is null where the mean size is within the margin. Agreement between methods doesn't show that they're right.", "quantities": [{"quantity": "the energy of Ni(acac)2(g) → Ni(acac)2*, in eV", "methods_and_checks": ["Plane-wave PAW DFT. rev-vdW-DF2 made the structures and vibrations, from starts that learned potentials proposed, and r²SCAN+rVV10, optB88-vdW and RPBE are single points on those structures. optB88-vdW is close kin to rev-vdW-DF2, so their agreement shows little, and RPBE has no dispersion, so it binds large fragments too weakly. A star marks what is adsorbed. Each fragment is alone in its cell on a clean face, where a film that grows is crowded and rough. Energies are electronic, with no zero-point energy unless they say so. Against 9 binding energies of H, O and small molecules on Ru, Rh and Ir, derived from measurements, the mean absolute error was 0.33 eV (29% of the mean size) in rev-vdW-DF2, 0.49 (43%) in r²SCAN+rVV10, 0.33 (29%) in optB88-vdW and 0.29 (25%) in RPBE. In rev-vdW-DF2, all of them were too strong. RPBE's error is mostly that of NH₃ and two alkanes, which it binds too weakly or not at all. In rev-vdW-DF2, 7 differences between them of over 0.2 eV (0.61 on average) were 25% off, and 100% had the right sign. So rev-vdW-DF2 missed our pass mark (0.2 eV and 25%, with differences under 50% off and 85% right in sign). Trends between faces are barely tested. No measured case had a halogen, a precursor or a large ligand, or was on Mo or a compound. In all 26 whole reactions that were checked against tabulated enthalpies (of metal halides, carbonyls and RuO₄), all four methods put the way from the gaseous precursor to the film too far uphill, by a mean 1.6 to 1.9 eV a molecule (47% to 57% of the mean size). Their spread doesn't show this error, and how it's shared among the steps is unknown."], "members": [{"member": "Ni(111)", "note": "It changes the cell's moment by -2.3 μB in rev-vdW-DF2, but by +0.5 in r²SCAN+rVV10, so their magnetic states may differ.", "rev-vdW-DF2": -2.17, "r²SCAN+rVV10": -2.93, "optB88-vdW": -2.18}, {"member": "NiAl(100)", "rev-vdW-DF2": -6.69, "r²SCAN+rVV10": -7.03, "optB88-vdW": -6.88}, {"member": "NiAl(110)", "rev-vdW-DF2": -1.77, "r²SCAN+rVV10": -2.35, "optB88-vdW": -2.03}, {"member": "NiSi(010)", "rev-vdW-DF2": -3.76, "r²SCAN+rVV10": -4.14, "optB88-vdW": -3.74}, {"member": "NiSi(111)", "rev-vdW-DF2": -2.47, "r²SCAN+rVV10": -2.86, "optB88-vdW": -2.65}, {"member": "NiSi₂(111)", "rev-vdW-DF2": -1.79, "r²SCAN+rVV10": -2.41, "optB88-vdW": -1.97}, {"member": "Ni₂Al₃(10-11)", "rev-vdW-DF2": -5.51, "r²SCAN+rVV10": -5.71, "optB88-vdW": -5.76}]}]}